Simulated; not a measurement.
{"formula": "Ti3Fe4Si4", "space_group": "Immm", "property": "magnetic moments under pressure", "method": {"name": "r²SCAN, from cells of slightly less and more volume with the shape and atoms relaxed, at 0 K", "program": "dft", "known_error": "In our tests of r²SCAN on three strongly magnetic metals, the net moment's fall with pressure was within 12% of the measured one in two of them, but three times too small in YFe₂, and in 29 crystals whose d ln m/d ln V was 1 or more, another meta-GGA found no magnetic order in half, and typically differed by a factor of two in the rest."}, "notes": ["The remaining notes are on the crystal's structure and ground state.", "r²SCAN puts the magnetic metals Cr, Fe and Co too low in energy beside many of their compounds, so one that has been made can seem unstable, most of all where that element is among its competing phases.", "r²SCAN can give a metal moments that are too large, or that the real one lacks, and can choose the wrong order."], "caution": "The crystal's structure or ground state is in some doubt; see the notes after the results.", "structure": {"cell": {"a": 3.475, "b": 6.714, "c": 12.56}, "sites": [["Ti", "2a", 0, 0, 0], ["Ti", "4j", 0.5, 0, 0.3794], ["Fe", "8l", 0, 0.296, 0.326], ["Si", "4h", 0, 0.1882, 0.5], ["Si", "4i", 0, 0, 0.2213]], "relaxed_in": "r²SCAN", "starting_structure": "a guess, made by putting other elements into a known structure and scaling its cell"}, "values": {"log_moment_slope_with_log_volume": 1.77, "hydrostatic_bulk_modulus_GPa": 151}, "ground_state": {"method": "r²SCAN", "program": "dft", "energy_above_hull_meV_per_atom": 77, "magnetic_order": "antiferromagnetic"}, "notes_on_the_results": {"notes": ["With 2% less and more volume (steps of 0.02 in ln V), and the shape and atoms relaxed, in the same magnetic order, the pressure changes by +3.15 and −2.90 GPa, which is a bulk modulus of 151 GPa. Each 1% of volume changes a by 0.36%, b by 0.34% and c by 0.30%.", "The integral of the spin density's size, which is 0.91 μB per atom, changes by −3.61% when squeezed and by +3.47% when stretched, so d ln m/d ln V is 1.77.", "The remaining notes are on the crystal's structure and ground state.", "Against the structure on which the magnetic orders were first compared, the lowest one's relaxation strains the crystal by up to 3.1%."]}, "run_times": {"this_property": ["r²SCAN relaxation in a fixed cell, 6 runs (11 atoms, 648 k-points, spin-polarised): from 46 s to 98 s (both of those: 2 steps) on 16 vCPUs (Intel Xeon), summing to 6.4 min."]}}